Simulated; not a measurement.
{"formula": "Ta2VMn", "space_group": "P4/mmm", "property": "relaxed structure and formation energy", "method": {"name": "r²SCAN", "program": "our DFT code", "known_error": "On magnetic metals in our tests, it missed measured formation enthalpies by 0.08 eV per atom and volumes by 2% on average. Its competing phases and elements may have used any of our builds. Put on one zero, their energies agreed within 0.13 meV per atom in nine of ten, but about one magnetic run in fifty ended in another state."}, "notes": ["A learned potential took the relaxation's first steps, and DFT finished it. No distortion of lower symmetry was looked for, except any that an order of spins or orbitals brings, so the crystal may be unstable against one.", "The values with spin–orbit coupling rest on a further run, with no atom moved and the spins started along c. All the others leave it out. In our tests on six compounds, our DFT code and VASP differed by 0.01 eV per atom on average in the coupling's effect on the formation energy.", "The hull is built from a list of measured and predicted phases of these elements, in the same method. Most of those were relaxed by a learned potential and then loosely by DFT, which in a few left the potential's cell as it was.", "In our tests the cohesive energies of 22 transition metals missed by 0.4 eV per atom on average, and a compound carries its elements' errors in proportion.", "The states at the Fermi level are averaged over about 0.1 eV.", "The formation energy is relative to bcc Ta, bcc V and antiferromagnetic δ-Mn (lower in r²SCAN than its usual form).", "r²SCAN can give a metal moments that are too large, or that the real one lacks, and can choose the wrong order."], "values": {"formation_energy_eV_per_atom": -0.059, "energy_above_hull_meV_per_atom": 82, "cohesive_energy_eV_per_atom": 6.01, "band_gap_eV": 0.0, "states_at_fermi_level_per_eV_per_atom": 0.69, "unenhanced_sommerfeld_coefficient_mJ_per_K2_per_mol_of_atoms": 1.62, "density_g_per_cm3": 12.94, "volume_Å3_per_atom": 15.01, "magnetic_order": "antiferromagnetic", "kind_of_order_is_decided_in_this_method": true, "net_moment_μB_per_formula_unit": 0.0, "formation_energy_with_spin_orbit_eV_per_atom": -0.071, "band_gap_with_spin_orbit_eV": 0.0, "states_at_fermi_level_with_spin_orbit_per_eV_per_atom": 0.68, "dimensions_of_bonding": 3, "is_polar": false, "nearest_neighbours_Å": {"Ta–Mn": 2.65, "Ta–V": 2.74}, "neighbours": {"Ta": "4 Mn at 2.65 Å, 4 V at 2.74 Å and 6 Ta (1 at 3.02, 4 at 3.08 and 1 at 3.32 Å)", "V": "8 Ta at 2.74 Å, 4 V at 3.08 Å and 2 Mn at 3.17 Å", "Mn": "8 Ta at 2.65 Å, 4 Mn at 3.08 Å and 2 V at 3.17 Å"}, "lowest_mixture_of_other_formulas": [{"formula": "Ta2V3Mn", "space_group": "R-3m", "share_of_atoms": 0.5, "formation_energy_eV_per_atom": -0.191, "structure_is_from": "the Materials Project"}, {"formula": "TaMn", "space_group": "Pm-3m", "share_of_atoms": 0.333, "formation_energy_eV_per_atom": -0.131, "structure_is_by_analogy": true}, {"formula": "Ta", "space_group": "P-42_1m", "share_of_atoms": 0.167, "formation_energy_eV_per_atom": -0.01, "lies_below_the_elements_reference": true, "structure_is_from": "the Materials Project"}], "energy_above_that_mixture_meV_per_atom": 82}, "structure": {"cell": {"a": 3.077, "c": 6.344}, "sites": [["Ta", "2g", 0, 0, 0.262], ["V", "1c", 0.5, 0.5, 0], ["Mn", "1d", 0.5, 0.5, 0.5]], "relaxed_in": "r²SCAN", "before_relaxation": {"source": "a calculated one from the Alexandria database", "space_group": "P4/mmm", "cell": {"a": 3.092, "c": 6.311}, "sites": [["Ta", "2g", 0, 0, 0.2578], ["V", "1c", 0.5, 0.5, 0], ["Mn", "1d", 0.5, 0.5, 0.5]]}}, "notes_on_the_results": {"notes": ["Another structure of this formula, one built by analogy with a form of Ta₂VRe, in space group Fm-3m, lies 26 meV per atom above the crystal."]}, "run_times": {"relaxation_and_ground_state": ["The learned potential PET-OMat, first guess at the structure, which DFT may not use (4 atoms): 9 s on 4 vCPUs (AMD EPYC).", "Our DFT code, r²SCAN single point, 16 runs: from 5 s (4 atoms, 512 k-points, light settings) to 64 s (8 atoms, 256 k-points, spin-polarised, light settings) on 4 vCPUs (AMD EPYC), summing to 5.3 min.", "Our DFT code, r²SCAN single point, 2 runs (spin-polarised): 13 s (16 atoms, 128 k-points, light settings) and 16 s (8 atoms, 1,694 k-points) on 16 vCPUs (AMD EPYC).", "Our DFT code, r²SCAN relaxation, 8 runs (4 atoms, spin-polarised): from 17 s (576 k-points, 6 steps) to 29 s (512 k-points, 7 steps) on 4 vCPUs (AMD EPYC), summing to 2.8 min.", "Our DFT code, r²SCAN relaxation, 9 runs (spin-polarised): from 14 s (8 atoms, 288 k-points, 6 steps) to 22 s (4 atoms, 3,388 k-points, 4 steps) on 16 vCPUs (AMD EPYC), summing to 2.6 min.", "Our DFT code, r²SCAN single point, 2 runs (4 atoms, spin-polarised, light settings): 18 s (512 k-points) and 20 s (486 k-points) on 4 vCPUs (AMD EPYC).", "Our DFT code, r²SCAN single point with band energies (8 atoms, 1,694 k-points, bands at 186 k-points, spin-polarised): 24 s on 16 vCPUs (AMD EPYC).", "Our DFT code, r²SCAN single point with density of states (8 atoms, 245 k-points, 1,960-point k-mesh for the density of states, spin-polarised): 12 s on 16 vCPUs (AMD EPYC).", "Our DFT code, r²SCAN+SOC single point with density of states (8 atoms, 245 k-points, 1,960-point k-mesh for the density of states): 30 s on 16 vCPUs (AMD EPYC).", "Together these used 1.7 vCPU-hours."]}}